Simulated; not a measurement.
{"material": "anatase TiO₂ with 2 Dy for Ti and 1 O vacancy in 16 formula units, in the lowest arrangement found, stress-free", "wanted": "its permittivity, soft modes and gap, as a capacitor's dielectric", "series": ["anatase TiO₂ with 2 M for Ti and 1 O vacancy in 16 formula units, in the lowest arrangement found, stress-free: M changes", "anatase TiO₂ with n times 2 Dy for Ti and 1 O vacancy, in the lowest arrangement found, stress-free: the share changes"], "method": "Plane-wave PAW DFT in VASP 6.6.1 (a patched build, r10 and r13), at 0 K and without spin, in a neutral periodic cell, Ti₁₄Dy₂O₃₁. It has a cutoff of 600 eV, mostly the GW potentials, a correction for Pulay stress, and 4 k-points, moved a quarter of a step off Γ. The 4f shell of Dy is held in the core. The learned potential PET-MAD relaxed all 49 distinct arrangements of the added and missing atoms. It then searched for distortions from 222 shaken starts, and PBEsol relaxed its lowest 5 minima and went on from the lowest. The arrangements had two searches, of which the second and longer favoured symmetric ones, and replaced the first only if PBEsol put it 3 meV per formula unit lower. Each functional relaxed the atoms and the lattice itself, and went on downhill wherever a vibration at Γ was unstable, alone or with a strain, whose stiffness was taken from the learned potential. So only distortions with this cell's period were tried. PBEsol had put 2 other forms of the anatase cell, with up to 11.1% less volume, within 50 meV per formula unit of its own, so r²SCAN+rVV10 and the LDA then relaxed them too. That gave no minimum of this phase over 0.5 meV per formula unit below the one that each functional already had, which may be such a form itself. Force constants are by central differences: along all 138 directions in PBEsol, and along the soft and polar ones (25 in r²SCAN+rVV10 and 34 in the LDA) in the others, with PBEsol's between the rest. Optical permittivities and Born charges are by perturbation theory, which VASP doesn't have for meta-GGAs. So each permittivity that is labelled r²SCAN+rVV10 has that functional's structure and forces, but PBEsol's optical part and Born charges on that structure. For fields of 1 MV/cm, the atoms are relaxed at fixed strain under the field's forces on their zero-field Born charges, with the symmetry that the field leaves. Gaps are on a finer mesh through Γ. A hybrid's is for the r²SCAN+rVV10 structure, as PBEsol's gap there plus the hybrid's change from it on a coarse mesh. The dielectric-dependent hybrid is PBE0 with its share of exact exchange set to 1 over PBEsol's mean optical permittivity there.", "definitions": "Permittivities are relative and at fixed strain, for one domain with classical ions at 0 K, and have no part from moving walls, hopping defects or carriers. a, b and c are the conventional axes of the ideal anatase structure, as this cell deforms them. Where it shears them, values along a, b and c are along the three perpendicular directions that lie nearest to them. A mean is a third of the trace. A numerical range is for every force constant being 0.1 eV/Å² stiffer or softer, and a permittivity is given as over a value where a direction that carries a dipole is too flat to resolve. The permittivity between two fields is the change in electric displacement over the change in field, each applied to the relaxed cell. An axis's soft mode is the lowest transverse vibration that gives at least a tenth of the ions' permittivity along it, or else the one that gives most. Where several give about a tenth, a slight change in the forces can change which that is. A negative frequency is an imaginary one. A polar distortion is one that allows a polarisation which the ions on their ideal sites wouldn't, and may be only a dopant's off-centring. Shifts are from the nearest ideal sites, less the anions' mean shift. Their polarisation has no part from the electrons, and includes that of the atoms that move around a dopant or vacancy, which isn't ferroelectricity. Space groups hold within 0.012 Å, and coordinations are Hoppe's effective ones. A cell's framework is the bonds of the cations on Ti's sites, up to 1.3 times each one's mean length. The cell counts as its phase while it keeps most of the ideal framework's bonds, gains few others, and keeps roughly its shape, so it may be tilted, distorted, or rebuilt around a dopant.", "known_errors": ["Against measurements, where the first method is judged by marks that were set beforehand. In these checks alone, a cell with any polar distortion counts as having a 1/ε of 0, since none of the measured crystals is ferroelectric.", "1/ε of rutile, anatase, SnO₂ and GeO₂ at room temperature, in r²SCAN+rVV10, PBEsol and the LDA: 7 values are off by a mean 27%, 31% and 21%, or with signs −23%, −31% and −19% (mark 20%). That misses.", "1/ε of rutile, titanates and BaZrO₃ under 50 K, in r²SCAN+rVV10, PBEsol and the LDA: 6 values are off by a mean 32%, 49% and 31%, or with signs −27%, −49% and −2.7% (mark 20%). That misses.", "1/ε between undoped oxides or their axes, in r²SCAN+rVV10, PBEsol and the LDA: 20 changes are off by 23%, 24% and 26% of their mean size (mark 50%); the sign is right in 20, 20 and 20 of 20 (mark 80%). That passes. Scored again afterwards, with each polar cell's own permittivity: 20 changes are off by 24%, 26% and 26% of their mean size; the sign is right in 20, 19 and 20 of 20.", "1/ε with doping or alloying, in rutile, perovskites and MgO, where Al in rutile has only a sign, in r²SCAN+rVV10, PBEsol and the LDA: 7 changes are off by 132%, 122% and 136% of their mean size (mark 50%); the sign is right in 8, 5 and 7 of 10 (mark 80%). That misses. Scored again afterwards, with each polar cell's own permittivity: 7 changes are off by 62%, 72% and 63% of their mean size; the sign is right in 8, 6 and 7 of 10.", "SrTiO₃'s permittivity between ±1 MV/cm at room temperature, from a fit that is probably extrapolated, and which of two directions in rutile a field lowers more, in r²SCAN+rVV10, PBEsol and the LDA: 1 value is off by 39%, 54% and 17%, or with signs 39%, 54% and 17% (mark 30%); the sign is right in 1, 1 and 1 of 1 (mark 100%). That misses.", "Undoped oxides' soft modes at room temperature, in r²SCAN+rVV10, PBEsol and the LDA: 11 values are off by a mean 17%, 27% and 15%, or with signs −14%, −27% and −9% (mark 15%). That misses.", "Undoped oxides' lattice constants at room temperature, in r²SCAN+rVV10, PBEsol and the LDA: 12 values are off by a mean 0.2%, 0.3% and 1.2%, or with signs −0.2%, −0.3% and −1.2% (mark 0.5%). That passes.", "Undoped oxides' optical permittivity, which for the first method is PBEsol's on its structure, in r²SCAN+rVV10, PBEsol and the LDA: 7 values are off by a mean 15%, 16% and 15%, or with signs 15%, 16% and 15% (mark 10%). That misses.", "Undoped oxides' gaps, mostly optical ones, in HSE06, the dielectric-dependent hybrid, r²SCAN+rVV10, PBEsol and the LDA: 18 values are off by a mean 8%, 6%, 29%, 42% and 40%, or with signs −2.6%, 3.0%, −29%, −42% and −40% (mark 10%); 11 changes are off by 38%, 20%, 38%, 48% and 43% of their mean size (mark 50%); the sign is right in 10, 11, 10, 9 and 10 of 11 (mark 80%). That passes.", "A ferroelectric cell's permittivity is that of one frozen domain. So a dopant or strain that makes it more polar can lower it here, and yet raise it at room temperature, by bringing the Curie point nearer. No such permittivity has a check against measurements.", "A finer k-mesh moved a soft mode's force constant by up to 0.1 eV/Å² in rutile, anatase and SrTiO₃, which is about 3% of a permittivity of 100, and 30% of one of 1,000. Equivalent axes can differ by as much. Four cases were repeated whole on finer meshes, which moved their gaps by under 1%.", "In the first 63 repeats in Quantum ESPRESSO, with other potentials, PBEsol's 1/ε differed by a median 3%. Soft crystals differed more: KTaO₃'s permittivity was about 330 here and 2,500 there, and BaO's 109 and 75.", "A doped cell is one arrangement, and not an average over them. So the arrangement, and the cell's shape, can decide the sign of a change, and of a trend with the share.", "The learned potential slightly favours polar forms. Of the first 135 cells that were searched again from another seed, two ended lower, by 1 and 4 meV per formula unit. "], "doubts": ["Some of these results are doubtful; see the notes after them."], "static_permittivity_along_a_b_c": {"PBEsol": [54.2, 46.1, 26.9]}, "mean_static_permittivity": {"PBEsol": 42.4}, "optical_permittivity_along_a_b_c": {"PBEsol": [6.14, 5.84, 5.6]}, "along a (the most polarisable axis in PBEsol)": {"static_permittivity's_numerical_range": {"PBEsol": [52.7, 56.3]}}, "its_share_of_the_ions'_permittivity": {"PBEsol": [0.19, 0.16, 0.09]}, "space_group": {"r²SCAN+rVV10": "P1, with a polar distortion", "PBEsol": "P1, with a polar distortion", "LDA": "Pm, whose arrangement is itself polar"}, "a_b_c_A": {"PBEsol": [3.801, 3.807, 9.917]}, "angles_deg": {"PBEsol": [89.9, 89.9, 90.0]}, "notes_on_the_results": {"doubts": ["From one start r²SCAN+rVV10 relaxed the anatase cell into another structure, 12 meV per formula unit lower.", "From one start the LDA relaxed the anatase cell into another structure, 34 meV per formula unit lower.", "From some starts the learned potential relaxed the anatase cell into another structure, which it put about 68 meV per formula unit lower, so that cell is probably only metastable.", "In the LDA a vibration that carries a dipole is so soft that the static permittivity along a (the most polarisable axis in PBEsol) is uncertain by more than 20%.", "The cell has a polar distortion in r²SCAN+rVV10 and PBEsol but not in the LDA, so their static permittivities may lie on opposite sides of a polar instability.", "In r²SCAN+rVV10 and PBEsol a field of 1 MV/cm seems to switch the cell to another polarisation or form, which may even lie slightly lower, so the permittivity between the fields includes that jump, and may not be reversible.", "In r²SCAN+rVV10, PBEsol and the LDA the cell is polar, so its permittivity may be a frozen ferroelectric's, and far from that at room temperature."]}, "run_times": ["a search with the learned potential PET-MAD (47 atoms): 503 s on 16 vCPUs (AMD EPYC).", "a search with the learned potential PET-MAD (47 atoms): 597 s on 32 vCPUs (AMD EPYC).", "PBEsol relaxation in VASP, 7 runs (47 atoms): 592 to 1,244 s each on 32 vCPUs (AMD EPYC).", "PBEsol forces on displaced atoms in VASP, 11 runs (47 atoms): 1,698 to 3,838 s each on 32 vCPUs (AMD EPYC, Intel Xeon).", "r²SCAN+rVV10 relaxation in VASP, 10 runs (47 atoms): 849 to 1,381 s each on 32 vCPUs (AMD EPYC, Intel Xeon).", "PBEsol permittivity and Born charges by perturbation theory in VASP, 2 runs (47 atoms): 1,105 to 1,730 s each on 32 vCPUs (AMD EPYC).", "r²SCAN+rVV10 forces on displaced atoms in VASP, 6 runs (47 atoms): 1,400 to 1,775 s each on 32 vCPUs (AMD EPYC, Intel Xeon).", "LDA relaxation in VASP, 4 runs (47 atoms): 134 to 1,253 s each on 32 vCPUs (AMD EPYC, Intel Xeon).", "LDA forces on displaced atoms in VASP, 7 runs (47 atoms): 144 to 1,634 s each on 32 vCPUs (AMD EPYC, Intel Xeon).", "r²SCAN+rVV10 relaxation under constant forces in VASP, 5 runs (47 atoms): 628 to 1,720 s each on 32 vCPUs (AMD EPYC, Intel Xeon).", "r²SCAN+rVV10 levels on a fine mesh in VASP (47 atoms): 1,435 s on 32 vCPUs (AMD EPYC).", "PBEsol relaxation under constant forces in VASP, 2 runs (47 atoms): 597 to 764 s each on 32 vCPUs (AMD EPYC, Intel Xeon).", "PBEsol levels on a fine mesh in VASP, 2 runs (47 atoms): 1,061 to 1,480 s each on 32 vCPUs (AMD EPYC, Intel Xeon).", "LDA permittivity and Born charges by perturbation theory in VASP (47 atoms): 1,951 s on 32 vCPUs (Intel Xeon).", "LDA relaxation under constant forces in VASP (47 atoms): 405 s on 32 vCPUs (Intel Xeon).", "LDA levels on a fine mesh in VASP (47 atoms): 674 s on 32 vCPUs (Intel Xeon).", "HSE06 single point in VASP (47 atoms): 1,336 s on 32 vCPUs (AMD EPYC).", "dielectric-dependent hybrid single point in VASP (47 atoms): 1,541 s on 32 vCPUs (AMD EPYC).", "a relaxation with the learned potential PET-MAD (47 atoms): 83 s on 8 vCPUs (Intel Xeon)."]}